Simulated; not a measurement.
{"formula": "TlInF2", "space_group": "P4mm", "property": "spin–orbit splittings at the band edges", "method": {"name": "r²SCAN with spin–orbit coupling", "program": "dft", "known_error": "In our tests on 11 semiconductors with no atom heavier than tellurium, r²SCAN's split-off energies were typically 5% under the measured ones (in Carrier and Wei, arXiv:cond-mat/0403409), while its gaps are usually too narrow, and its spin splittings have had only one test against measurement (Sakano et al., arXiv:1205.3005)."}, "notes": ["The bands, and so the gap, were made self-consistent with spin–orbit coupling, with no atom moved.", "The remaining notes are on the crystal's structure and ground state.", "Without spin–orbit coupling, the gap in r²SCAN+rVV10 of a halide of Tl or Pb is typically about 10% too narrow.", "With spin–orbit coupling a gap in r²SCAN+rVV10 is usually too narrow, so it needn't be nearer the real one than the gap without."], "structure": {"cell": {"a": 3.962, "c": 5.141}, "sites": [["Tl", "1a", 0, 0, 0], ["In", "1b", 0.5, 0.5, 0.4302], ["F", "2c", 0.5, 0, 0.6601]], "relaxed_in": "r²SCAN+rVV10", "starting_structure": "a calculated one from the Alexandria database"}, "values": {"r²SCAN_gap_without_the_coupling_eV": 0.64, "r²SCAN_gap_with_the_coupling_eV": 0.29, "valence_top_at": "Γ", "conduction_bottom_at": "M", "valence_spin_splitting_meV": 0, "valence_spin_splitting_coefficient_α_eV_Å": 0.05, "conduction_spin_splitting_meV": 0, "conduction_spin_splitting_coefficient_α_eV_Å": "under 0.05"}, "ground_state": {"method": "r²SCAN+rVV10", "program": "dft", "energy_above_hull_meV_per_atom": 44, "magnetic_order": "none"}, "notes_on_the_results": {"notes": ["Without the coupling, neither edge is a threefold level that lies clear of the other bands, so no split-off energy is given.", "Spins at the valence edge: the band's two branches lie within 1 meV of each other. Near Γ they part by 2αk, with a linear coefficient α of 0.05 eV Å across [0 0 1] and next to nothing along it. The spins circle round the point at right angles to k, in Rashba's pattern. Their component along any one axis makes up at most 50% of their squared length, with each direction of k weighted by its splitting squared. Rashba's pattern makes up 100% of the spins' squared length, with the same weights.", "Spins at the conduction edge: the band's two branches lie within 1 meV of each other. Near M they have no splitting that is linear in k, or one with a coefficient under 0.05 eV Å. The fit gives about 0.029, which is too small to be resolved here."]}, "run_times": {"this_property": ["r²SCAN single point, 2 runs (4 atoms): 5 s (96 k-points) and 8 s (490 k-points) on 4 vCPUs (Intel Xeon).", "r²SCAN single point with band energies, 2 runs (4 atoms, 256 k-points): 8 s (bands at 6 k-points) and 12 s (bands at 158 k-points) on 4 vCPUs (Intel Xeon).", "r²SCAN+SOC single point with band energies (4 atoms, 192 k-points, with a search for the band edges over many further k-points): 12 s on 16 vCPUs (Intel Xeon).", "Together these used 5.4 vCPU-minutes."]}}